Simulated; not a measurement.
{"formula": "GdAcO3", "space_group": "Pnma", "property": "relaxed structure and formation energy", "method": {"name": "r²SCAN", "program": "dft", "known_error": "On oxides and halides in our tests, it missed measured formation enthalpies by 0.07 eV per atom and volumes by 1% on average."}, "notes": ["A learned potential took the relaxation's first steps, and DFT finished it. No distortion of lower symmetry was looked for, except any that an order of spins or orbitals brings, so the crystal may be unstable against one.", "The values with spin–orbit coupling rest on a further run, with no atom moved and the spins started along c. All the others leave it out.", "The hull is built from a list of measured and predicted phases of these elements, in the same method. Most of those were relaxed by a learned potential and then loosely by DFT, which in a few left the potential's cell as it was.", "A label such as O1 counts that element's sites, in the structure's order.", "The formation energy is relative to ferromagnetic hcp Gd, fcc Ac and O₂ molecules.", "Actinium has no stable isotope, so this crystal is radioactive.", "The gap in r²SCAN is typically 20 to 30% too narrow, by our tests.", "r²SCAN can choose the wrong magnetic order, or give one to a crystal that really has none."], "caution": "Some of these results are doubtful; see the notes after them.", "structure": {"cell": {"a": 6.252, "b": 8.724, "c": 6.063}, "sites": [["Gd", "4a", 0, 0, 0], ["Ac", "4c", 0.0491, 0.25, 0.4851], ["O", "4c", 0.4457, 0.25, 0.622], ["O", "8d", 0.1972, 0.5656, 0.696]], "relaxed_in": "r²SCAN", "before_relaxation": {"source": "a calculated one from the Open Quantum Materials Database", "space_group": "Pnma", "cell": {"a": 6.225, "b": 8.673, "c": 6.029}, "sites": [["Gd", "4a", 0, 0, 0], ["Ac", "4c", 0.0488, 0.25, 0.4861], ["O", "4c", 0.4452, 0.25, 0.6216], ["O", "8d", 0.1957, 0.5649, 0.6938]]}}, "values": {"formation_energy_eV_per_atom": -3.652, "energy_above_hull_meV_per_atom": 8, "cohesive_energy_eV_per_atom": 6.87, "band_gap_eV": 4.68, "gap_is_direct": false, "least_direct_gap_eV": 4.7, "density_g_per_cm3": 8.68, "volume_Å3_per_atom": 16.54, "magnetic_order": "antiferromagnetic", "kind_of_order_is_decided_in_this_method": false, "net_moment_μB_per_formula_unit": 0.0, "formation_energy_with_spin_orbit_eV_per_atom": -3.65, "band_gap_with_spin_orbit_eV": 4.62, "dimensions_of_bonding": 3, "is_polar": false, "nearest_neighbours_Å": {"Gd–O": 2.29, "Ac–O": 2.47}, "neighbours": {"Gd": "6 O (2 at 2.29, 2 at 2.31 and 2 at 2.33 Å) [GdO₆ octahedron, angles 87 to 93°]", "Ac": "8 O at 2.47 to 3.17 Å [1 more O at 3.74 Å]", "O1": "2 Gd at 2.33 Å and 2 Ac at 2.47 and 2.61 Å", "O2": "2 Gd at 2.29 and 2.31 Å and 3 Ac (1 at 2.48, 1 at 2.86 and 1 at 3.17 Å)"}, "shortest_distances_of_other_pairs_Å": {"Gd–Ac": 3.57}, "lowest_mixture_of_other_formulas": [{"formula": "Ac2O3", "space_group": "P-3m1", "share_of_atoms": 0.5, "formation_energy_eV_per_atom": -3.6, "structure_is_from": "the Materials Project"}, {"formula": "Gd2O3", "space_group": "Ia-3", "share_of_atoms": 0.5, "formation_energy_eV_per_atom": -3.722, "structure_is_from": "the Materials Project"}], "energy_above_that_mixture_meV_per_atom": 8}, "notes_on_the_results": {"notes": ["The lowest orders that were compared lie within 1 meV per magnetic atom of each other, so in this method the crystal would order only below about 10 K, if at all, unless other pairs of spins couple more strongly.", "Through its 6 O, Gd shares faces with 2 Ac, edges with 4 Ac, and corners with 6 Gd (Gd–O–Gd 139 to 143°) and 2 Ac. Through its 8 O, Ac shares faces with 2 Gd, edges with 4 Gd and 4 Ac, and corners with 2 Gd and 6 Ac.", "Another structure of this formula, one built by analogy with a form of GdErO₃, in space group C2, lies 41 meV per atom above the crystal.", "The magnetic order is undecided, since the lowest states are too close to rank with confidence.", "The gap depends on the order: in r²SCAN and on the same k-points, another state, with a net moment of 3.5 μB per formula unit, has a gap that is 0.26 eV narrower.", "The band gap is indirect, from a point near k = (0.18, 0.03, 0.35) to Γ. The least direct gap lies at Γ. Here k is in the reciprocal axes of the conventional cell."]}, "run_times": {"relaxation_and_ground_state": ["The learned potential PET-OMat, first guess at the structure, which DFT may not use (20 atoms): 7 s on 4 vCPUs (AMD EPYC).", "r²SCAN single point, 15 runs (spin-polarised): from 83 s (20 atoms, 24 k-points, light settings) to 8.5 min (40 atoms, 12 k-points, light settings) on 4 vCPUs (Intel Xeon), summing to 53 min.", "r²SCAN single point, 8 runs (spin-polarised): from 18 s (20 atoms, 24 k-points, light settings) to 2.0 min (20 atoms, 120 k-points) on 16 vCPUs, summing to 11 min.", "r²SCAN relaxation (20 atoms, 36 k-points, spin-polarised, 7 steps): 2.1 min on 16 vCPUs (Intel Xeon).", "r²SCAN single point with band energies, 4 runs (20 atoms, spin-polarised): from 50 s (24 k-points, bands at 14 k-points) to 2.0 min (120 k-points, bands at 85 k-points) on 16 vCPUs (Intel Xeon), summing to 6.4 min.", "r²SCAN+SOC single point with band energies (20 atoms, 24 k-points, bands at 14 k-points): 4.2 min on 16 vCPUs (Intel Xeon).", "Together these used 9.8 vCPU-hours."]}}